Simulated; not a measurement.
{"formula": "HfNi3Zn9", "space_group": "C2/m", "property": "optical response and colour of a metal", "method": {"name": "r²SCAN", "program": "dft", "known_error": "In our tests on 21 metals, its reflectance near 633 nm missed the measured one by 4 percentage points in the median, but by 19 to 28 in copper, TiN and AuAl₂, and in an earlier test by 38 in VN."}, "notes": ["The spectrum is that of independent particles, without local fields or spin–orbit coupling. The free electrons' damping isn't calculated, but taken as 0.1 eV. The transitions between bands are smeared by 0.1 eV, and their lifetimes, which would smooth peaks and dips, are left out.", "A reflectance is a flat surface's at normal incidence, and the colour is that of its mirror reflection in daylight. They and ε are means over polarisations. The film is free-standing and has that mean ε, and the sunlight is AM1.5G. The sphere is far smaller than the wavelength, and a value for a range is a mean over photon energy.", "The lowest plasmon is taken as the first energy at which ε₁ rises through zero with an ε₂ under 2, or under 5 if that zero is sharp. The strongest peak of energy loss can lie far higher. Over 8 eV ε₁ often grazes zero, so the plasmon can be many eV wide, and another zero could have counted. Its energy hasn't been tested against measurement."], "structure": {"cell": {"a": 4.911, "b": 11.899, "c": 6.449, "beta": 111.65}, "sites": [["Hf", "2a", 0, 0, 0], ["Ni", "2c", 0, 0, 0.5], ["Ni", "4e", 0.25, 0.25, 0], ["Zn", "2d", 0, 0.5, 0.5], ["Zn", "8j", 0.1083, 0.3911, 0.2113], ["Zn", "8j", 0.1541, 0.1746, 0.3364]], "relaxed_in": "r²SCAN", "starting_structure": "a calculated one from the Alexandria database"}, "values": {"unscreened_plasma_energy_of_free_electrons_eV": 3.82, "least_unscreened_plasma_energy_over_polarisations_eV": 3.5, "polarisation_of_plasmon_and_onset": "in the direction in which the crystal conducts best", "lowest_plasmon_eV": 13.47, "interband_onset_eV": null, "reflectance_percent": {"450 nm": 52, "550 nm": 54, "633 nm": 59, "650 nm": 59}, "permittivity_at_633_nm": {"ε1": -5.0, "ε2": 18}, "interband_ε2": {"0.5 eV": 142, "0.75 eV": 84, "1 eV": 42, "1.25 eV": 25, "1.5 eV": 20, "2 eV": 17, "3 eV": 14, "5 eV": 8.3}, "plasmonic_quality_−ε1/ε2_at_633_nm": 0.28, "colour_CIELAB": {"L*": 79, "a*": 2, "b*": 3, "C*": 4}, "sunlight_absorbed_by_an_opaque_piece_percent": 35, "daylight_through_a_10_nm_film_percent": 27, "width_of_hyperbolic_range_eV": 0.0, "absorption_of_a_small_sphere_in_water_um2_per_um3": {"400 to 700 nm": 17, "700 to 1350 nm": 4.8}, "mean_interband_ε2_from_800_to_2500_nm": 56}, "ground_state": {"method": "r²SCAN", "program": "dft", "energy_above_hull_meV_per_atom": 20, "magnetic_order": "none"}, "notes_on_the_results": {"notes": ["The free electrons' plasma energy is 3.82 eV (4.2 along c, 3.8 along b and 3.5 perpendicular to the bc plane). The plasmon is given for light polarised in the direction in which the crystal conducts best. With the transitions between bands, the lowest plasmon lies at 13.47 eV, where that polarisation's ε₁ rises through zero and ε₂, with the free electrons' part, is 1.0.", "For light polarised in the direction in which the crystal conducts best, the ε₂ of the transitions between bands is already over 1 at 0.3 eV, the lowest energy that is looked at, so no onset is given. A clear window, in which it stays under 1 just above the plasmon, is looked for only where the plasmon lies under 5 eV.", "At 633 nm, depending on the polarisation, the reflectance runs from 55 to 62%, a contrast of 7 points.", "The absorption of a small sphere of it in water has no strong, clear peak between 0.5 and 5 eV, but rises to 64 μm² per μm³ by 5 eV. The sphere's plasmon needs ε₁ near −3.5 and a small ε₂.", "From 2.02 eV to 2.29 eV, ε₁ is negative for one polarisation and positive for another, and that is the widest of several such stretches. But to count as hyperbolic it has to be larger in size than ε₂ in both, and no such range is 0.05 eV wide. Within that stretch it comes nearest at 2.08 eV, where ε is −7.6 + 15i along b and 0.50 + 20i at 11° from a."]}, "run_times": {"this_property": ["r²SCAN single point with independent-particle optics (13 atoms, 375 k-points, 171 bands, k·p interpolation between the k-points): 85 s on 16 vCPUs (AMD EPYC)."]}}